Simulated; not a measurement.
{"formula": "LiFe(SO4)F", "space_group": "P-1", "property": "relaxed structure and formation energy", "method": {"name": "r²SCAN+U (U = 2.5 eV on Fe)", "program": "dft", "known_error": "On oxides and halides with a U in our tests, it missed measured formation enthalpies by 0.03 eV per atom and volumes by 1% on average. Its competing phases and elements may have used any of our builds. Put on one zero, their energies agreed within 0.13 meV per atom in nine of ten, but about one magnetic run in fifty ended in another state."}, "notes": ["A learned potential took the relaxation's first steps, and DFT finished it. No distortion of lower symmetry was looked for, except any that an order of spins or orbitals brings, so the crystal may be unstable against one.", "The hull is built from a list of measured and predicted phases of these elements, in the same method. Most of those were relaxed by a learned potential and then loosely by DFT, which in a few left the potential's cell as it was.", "The energies of the metals with a U, and of O₂, F₂ and Cl₂, each have a shift that is fitted to measured formation enthalpies.", "In our tests on fluorides of Cr and Co, the method favoured the metal's higher valence by about 0.2 eV per metal atom, which bears on the energy above the hull.", "A label such as Fe1 counts that element's sites, in the structure's order.", "The formation energy is relative to bcc Li, Fe's fitted energy, orthorhombic S₈, O₂'s fitted energy and F₂'s fitted energy.", "Its gap is called direct or indirect in the zone of the magnetic cell, which is twice as large as the crystal's primitive cell and folds its bands.", "In our tests on oxides, the gap in r²SCAN with a U missed measured ones by 0.5 eV on average, and was about as often too wide as too narrow.", "r²SCAN+U can choose the wrong magnetic order, or give one to a crystal that really has none."], "caution": "Some of these results are doubtful; see the notes after them.", "values": {"formation_energy_eV_per_atom": -2.018, "energy_above_hull_meV_per_atom": 9, "band_gap_eV": 3.4, "gap_is_direct": true, "least_direct_gap_eV": 3.4, "density_g_per_cm3": 3.23, "volume_Å3_per_atom": 11.43, "magnetic_order": "antiferromagnetic", "kind_of_order_is_decided_in_this_method": true, "net_moment_μB_per_formula_unit": 0.0, "dimensions_of_bonding": 3, "is_polar": false, "nearest_neighbours_Å": {"S–O": 1.46, "Li–F": 1.85, "Fe–F": 1.99}, "neighbours": {"Li": "1 F at 1.85 Å and 4 O (3 at 1.99 to 2.05 and 1 at 2.67 Å)", "Fe1 and Fe2": "2 F at 1.99 to 2.03 Å and 4 O at 2.14 to 2.20 Å [FeF₂O₄ octahedron, angles 81 to 99°]", "S": "4 O (1 at 1.46 and 3 at 1.49 Å)", "O1, O2 and O3": "1 S at 1.49 Å, 1 Li at 1.99 to 2.05 Å and 1 Fe at 2.16 to 2.20 Å", "O4": "1 S at 1.46 Å, 1 Fe at 2.14 Å (S–O–Fe 142°) and 1 Li at 2.67 Å", "F": "1 Li at 1.85 Å and 2 Fe at 1.99 and 2.03 Å"}, "shortest_distances_of_other_pairs_Å": {"Li–S": 2.82, "Li–Fe": 2.94, "Fe–Fe": 3.62, "Li–Li": 3.94}, "lowest_mixture_of_other_formulas": [{"formula": "FeSO4", "space_group": "Cmcm", "share_of_atoms": 0.75, "formation_energy_eV_per_atom": -1.642, "structure_is_from": "the Materials Project"}, {"formula": "LiF", "space_group": "Fm-3m", "share_of_atoms": 0.25, "formation_energy_eV_per_atom": -3.182, "structure_is_from": "the Materials Project"}], "energy_above_that_mixture_meV_per_atom": 9}, "measured": ["The measured magnetic order is antiferromagnetic, in a pattern analogous to G type, at 2 K, by neutron diffraction, on a powder (Melot et al., Chemistry of Materials, 2011).", "The measured Néel temperature is 25 K, by magnetic susceptibility (Melot et al., Chemistry of Materials, 2011).", "The measured voltage against the metal of its Li atoms is 3.6 V (quoted by Zhu et al., arXiv:2112.00435, 2021).", "A real order can be non-collinear, or repeat over a longer distance than any of the few arrangements that are calculated.", "Measured: density 3.23 g/cm³ (triclinic)."], "structure": {"cell": {"a": 5.164, "b": 5.507, "c": 7.243, "alpha": 105.97, "beta": 106.98, "gamma": 99.2}, "sites": [["Li", "2i", 0.2816, 0.6418, 0.3021], ["Fe", "1a", 0, 0, 0], ["Fe", "1b", 0, 0, 0.5], ["S", "2i", 0.3202, 0.6411, 0.7486], ["O", "2i", 0.0815, 0.6437, 0.8236], ["O", "2i", 0.2898, 0.7794, 0.597], ["O", "2i", 0.3195, 0.3659, 0.6451], ["O", "2i", 0.4124, 0.2381, 0.0802], ["F", "2i", 0.1205, 0.9054, 0.2528]], "relaxed_in": "r²SCAN+U (U = 2.5 eV on Fe)", "before_relaxation": {"source": "a calculated one from the Materials Project", "space_group": "P-1", "cell": {"a": 5.252, "b": 5.596, "c": 7.403, "alpha": 107.25, "beta": 107.29, "gamma": 97.07}, "sites": [["Li", "2i", 0.2637, 0.6212, 0.2865], ["Fe", "1a", 0, 0, 0], ["Fe", "1b", 0, 0, 0.5], ["S", "2i", 0.3251, 0.6323, 0.7446], ["O", "2i", 0.106, 0.6509, 0.836], ["O", "2i", 0.272, 0.7551, 0.5876], ["O", "2i", 0.3247, 0.3556, 0.6487], ["O", "2i", 0.4006, 0.2471, 0.0986], ["F", "2i", 0.1172, 0.9082, 0.2545]]}}, "notes_on_the_results": {"notes": ["Through its 4 O and 1 F, Li shares edges with 2 Fe and 1 S, and corners with 2 Fe and 2 S. Through its 4 O and 2 F, each Fe shares edges with 2 Li, and corners with 2 Li, 2 Fe (Fe–F–Fe 129°) and 4 S. Through its 4 O, S shares an edge with 1 Li, and corners with 2 Li and 4 Fe.", "No other structure of this formula was found to lie lower.", "Occupations of the d shells' natural orbitals, out of 1 for each spin, with U = 2.5 eV on Fe: Fe1, majority 1.00 × 3, 0.99 × 2 and minority 0.99, 0.10, 0.06, 0.03 × 2; Fe2, majority 1.00 × 3, 0.99 × 2 and minority 0.99, 0.09, 0.07, 0.03 × 2.", "The electrons with a U may settle in several states, and this is the lowest that a search found in this cell."]}, "run_times": {"relaxation_and_ground_state": ["r²SCAN+U single point, 3 runs (16 atoms): from 12 s (60 k-points, light settings) to 43 s (48 k-points, spin-polarised) on 4 vCPUs (AMD EPYC), summing to 76 s.", "r²SCAN+U single point, 25 runs (spin-polarised): from 9 s (16 atoms, 72 k-points, light settings) to 68 s (32 atoms, 120 k-points) on 16 vCPUs, summing to 7.4 min.", "r²SCAN+U search for the lowest filling of the orbitals, 2 runs (spin-polarised, light settings): 62 s (32 atoms, 8 k-points) and 86 s (16 atoms, 18 k-points) on 4 vCPUs (AMD EPYC).", "r²SCAN+U relaxation (16 atoms, 48 k-points, spin-polarised, 8 steps): 54 s on 16 vCPUs (Intel Xeon).", "r²SCAN+U single point with band energies, 2 runs (32 atoms, 120 k-points, spin-polarised): 51 s (bands at 52 k-points) and 89 s (bands at 116 k-points) on 16 vCPUs (AMD EPYC).", "Together these used 3.1 vCPU-hours."]}}